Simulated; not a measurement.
{"formula": "C12H16CuN4O4", "space_group": "P2_1/c", "property": "electric field gradients and quadrupole couplings", "method": {"name": "r²SCAN+rVV10", "program": "dft", "known_error": "In our tests on 74 crystals, none a known magnet or with a U, 83 quadrupole couplings lay typically 10% from the measured ones, but small ones can be far off, and in four salts with nearly degenerate d orbitals Fe's Mössbauer splittings were mostly 1.6 to 3 times too large."}, "notes": ["The gradients are for atoms at rest. Vzz is the tensor's principal value of largest size. A coupling is the size of eQVzz/h, for the isotope's tabulated quadrupole moment Q (Stone, IAEA, INDC(NDS)-0833, 2021). A site's number counts its element's sites in the structure's order.", "The gradients are those of the magnetic state, whose order, uneven filling of the orbitals or slight distortion can give a site a gradient or an asymmetry that the structure's symmetry forbids. Where it makes a site's atoms differ, the largest is given. An NQR line leaves out the hyperfine field of that order, which would split it.", "Our tests had no ²H, and no ¹⁴N in a molecule. Where water or a CH₃, NH₃ or NH₄ group turns, a measured coupling is an average, and can be far smaller.", "The remaining notes are on the crystal's structure and ground state.", "r²SCAN binds monovalent Cu in oxides too weakly against divalent Cu and the metal, by about 0.1 eV for each Cu atom in our test against measurement. So it makes Cu₂O unstable against CuO and Cu, though the real one is stable.", "Without a U, the gap in r²SCAN+rVV10 of a compound with moments on an open d shell can be several times too narrow.", "r²SCAN+rVV10 can choose the wrong magnetic order, or give one to a crystal that really has none."], "caution": "Some of these results are doubtful; see the notes after them.", "structure": {"cell": {"a": 5.589, "b": 8.545, "c": 14.702, "beta": 104.73}, "sites": [["N", "4e", 0.1214, 0.0274, 0.1382], ["N", "4e", 0.3163, 0.5167, 0.7856], ["H", "4e", 0.0385, 0.7465, 0.3398], ["H", "4e", 0.1563, 0.0846, 0.5448], ["H", "4e", 0.2128, 0.1924, 0.3474], ["H", "4e", 0.1859, 0.0059, 0.6588], ["H", "4e", 0.2899, 0.6031, 0.0734], ["H", "4e", 0.3368, 0.6805, 0.6779], ["H", "4e", 0.3808, 0.5956, 0.9238], ["H", "4e", 0.4973, 0.7147, 0.8475], ["Cu", "2a", 0, 0, 0], ["C", "4e", 0.0765, 0.1501, 0.1919], ["C", "4e", 0.1984, 0.1249, 0.284], ["C", "4e", 0.2666, 0.5711, 0.6969], ["C", "4e", 0.2737, 0.0143, 0.6006], ["C", "4e", 0.4764, 0.5936, 0.8676], ["C", "4e", 0.4914, 0.5902, 0.5078], ["O", "4e", 0.2778, 0.6456, 0.5035], ["O", "4e", 0.3159, 0.1689, 0.9772]], "relaxed_in": "r²SCAN+rVV10", "starting_structure": "a measured one from the Crystallography Open Database"}, "values": {"sites": {"N1": {"Vzz_1e21_V_per_m2": -4.79, "asymmetry": 0.47, "isotope": "14N", "quadrupole_coupling_size_MHz": 2.37, "highest_NQR_line_MHz": 2.05}, "N2": {"Vzz_1e21_V_per_m2": -4.27, "asymmetry": 0.05, "isotope": "14N", "quadrupole_coupling_size_MHz": 2.11, "highest_NQR_line_MHz": 1.61}, "H1": {"Vzz_1e21_V_per_m2": 3.02, "asymmetry": 0.07, "isotope": "2H", "quadrupole_coupling_size_MHz": 0.209, "highest_NQR_line_MHz": 0.16}, "H2": {"Vzz_1e21_V_per_m2": 2.78, "asymmetry": 0.02, "isotope": "2H", "quadrupole_coupling_size_MHz": 0.192, "highest_NQR_line_MHz": 0.145}, "H3": {"Vzz_1e21_V_per_m2": 2.71, "asymmetry": 0.1, "isotope": "2H", "quadrupole_coupling_size_MHz": 0.187, "highest_NQR_line_MHz": 0.145}, "H4": {"Vzz_1e21_V_per_m2": 2.78, "asymmetry": 0.03, "isotope": "2H", "quadrupole_coupling_size_MHz": 0.192, "highest_NQR_line_MHz": 0.146}, "H5": {"Vzz_1e21_V_per_m2": 2.66, "asymmetry": 0.02, "isotope": "2H", "quadrupole_coupling_size_MHz": 0.184, "highest_NQR_line_MHz": 0.139}, "H6": {"Vzz_1e21_V_per_m2": 2.92, "asymmetry": 0.1, "isotope": "2H", "quadrupole_coupling_size_MHz": 0.202, "highest_NQR_line_MHz": 0.156}, "H7": {"Vzz_1e21_V_per_m2": 2.69, "asymmetry": 0.06, "isotope": "2H", "quadrupole_coupling_size_MHz": 0.186, "highest_NQR_line_MHz": 0.143}, "H8": {"Vzz_1e21_V_per_m2": 2.72, "asymmetry": 0.07, "isotope": "2H", "quadrupole_coupling_size_MHz": 0.188, "highest_NQR_line_MHz": 0.144}, "Cu": {"Vzz_1e21_V_per_m2": -14.9, "asymmetry": 0.14, "Vzz_axis": "at 88° to its shortest bond (to O)", "isotope": "63Cu", "quadrupole_coupling_size_MHz": 79.0, "highest_NQR_line_MHz": 39.7}, "C1": {"Vzz_1e21_V_per_m2": -2.04, "asymmetry": 0.01}, "C2": {"Vzz_1e21_V_per_m2": -2.53, "asymmetry": 0.46}, "C3": {"Vzz_1e21_V_per_m2": -1.76, "asymmetry": 0.25}, "C4": {"Vzz_1e21_V_per_m2": 1.03, "asymmetry": 0.28}, "C5": {"Vzz_1e21_V_per_m2": 3.74, "asymmetry": 0.15}, "C6": {"Vzz_1e21_V_per_m2": 3.56, "asymmetry": 0.33}, "O1": {"Vzz_1e21_V_per_m2": 9.75, "asymmetry": 0.95, "isotope": "17O", "quadrupole_coupling_size_MHz": 6.04, "highest_NQR_line_MHz": 1.61}, "O2": {"Vzz_1e21_V_per_m2": -13.2, "asymmetry": 0.28, "isotope": "17O", "quadrupole_coupling_size_MHz": 8.19, "highest_NQR_line_MHz": 2.42}}}, "ground_state": {"method": "r²SCAN+rVV10", "program": "dft", "energy_above_hull_meV_per_atom": 186, "magnetic_order": "ferromagnetic", "kind_of_order_is_decided_in_this_method": false}, "notes_on_the_results": {"notes": ["Among the atoms of Cu, Vzz lies along 2 different directions.", "By Löwdin's projections, Cu's d orbitals hold 9.29 electrons, and dxy + dx²−y² − (dxz + dyz)/2 − dz² is −0.62, with z along the axis of Vzz. These counts move charge from anions to cations, so they compare only between sites with like neighbours, and to about 0.03 electron. A positive imbalance makes Vzz more positive, but uneven p orbitals, which aren't counted, often outweigh it.", "Where the asymmetry is near 1, Vzz's sign and axis say little.", "The remaining notes are on the crystal's structure and ground state.", "Its volume ends 5% smaller than in the measured structure from which it began. The calculation leaves out thermal and zero-point expansion.", "The magnetic order is undecided, since the lowest states are too close to rank with confidence."]}, "run_times": {"this_property": ["r²SCAN+rVV10 single point with electric field gradients (74 atoms, 80 k-points, spin-polarised): 87 s on 16 vCPUs (AMD EPYC).", "r²SCAN+rVV10 single point (74 atoms, 80 k-points, spin-polarised): 95 s on 16 vCPUs (AMD EPYC).", "Together these used 49 vCPU-minutes."]}}